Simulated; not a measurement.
{"material": "amorphous CaO on InP", "family": "amorphous insulators on silicon, germanium and other cubic channels", "design": {"channel": "InP", "host": "Ca", "guest": null, "share": 0.3, "nitrogen": 0}, "what": "one periodic stack of amorphous CaO and InP(001), with two interfaces", "formula": "Ca77In48O89P40", "method": "A stack is periodic, with two abrupt interfaces on InP(001), and has no native oxide, interlayer, hydrogen or fixed charge. Both of the channel's faces end in In. The insulator has just enough extra anions to take the electrons of the faces' cut bonds. The insulator was melted and quenched between the faces by the learned potential PET-MAD, with every mass set to 25 u, under restraints that keep the channel whole, its back bonds free of anions, the anions apart and the film unpolarised. Then r²SCAN relaxed it for up to about eight steps at one k-point, with the channel's inner planes held, and lined up the two sides by the potentials at their atoms. The insulator's edges are medians over 6 cells of the glass alone, which PET-MAD quenched and r²SCAN relaxed. They are from PBE0 with 1/ε∞ of exact exchange, in one snapshot of PET-MAD's zero-point and 300 K vibrations. The channel's edges are HSE06's at r²SCAN's lattice, with the valence edge raised as spin–orbit coupling raises r²SCAN's. The code is our DFT code, but for the channel's lattice and spin–orbit shift and the glass's ε∞, which are VASP's.", "check_against_measurements": {"summary": "This method failed its check, against internal photoemission from one group on 12 channels and photoemission from seven groups on silicon. Between channels, a change in the insulator's conduction edge over the channel's valence edge was 0.68 eV off (root mean square), where 0.5 was allowed and predicting no change gives 0.70. A change of insulator was 0.69 eV off for electrons, against 0.64, and 0.87 for holes, against 0.92. Without silica, both were about twice as far off as predicting no change. Against internal photoemission, the conduction edges of insulators other than silica lay 0.5 eV too low on silicon, on average, and 0.5 eV too high on germanium. Barriers for holes were 0.7 eV too high on average, and Al₂O₃'s and HfO₂'s on silicon 0.9 to 2.3 eV too high. Nine of the alloy channels weren't compared, SiGe among them. The channel's gap, which the barrier for electrons subtracts, is unchecked, as are the density, the permittivity and the bonds.", "properties": {}}, "caveats": ["The potential feels no long-range field, and it sets where the ions near the interface end up, and so the interface's dipole. Melting eight pairs again in r²SCAN moved their mean barriers by up to 0.7 eV, and the standard errors leave that out.", "A stack has a gap if r²SCAN gives it over 0.3 eV at its one k-point. The others are averaged in, and the mean is unsound if they are the majority.", "By our own rule, a cell is partly crystallised if its cations' strongest Bragg peak is over half a perfect crystal's. Glassy ones have 0.15 to 0.4 of it, and some lie between.", "The hybrid's gaps of these glasses can miss those of real films by about 2 eV either way. Silica's is 9.9 eV against a measured 8.9 (Afanas'ev and Stesmans, 2000)."], "this_stack": {"electron_barrier_ev": 2.299, "hole_barrier_ev": 1.14, "r2scan_gap_at_one_k_point_ev": 1.266}, "mean_of_all_stacks": {"electron_barrier_ev": 1.958, "hole_barrier_ev": 1.481, "percent_with_a_gap": 100.0}, "partly_crystallised": false, "strongest_bragg_peak_of_the_cations": 0.194, "mean_atom_of_the_channel_faces": {"bonds_to_insulator_anions": 2.188, "bonds_to_insulator_cations": 0.188, "bonds_along_the_face": 0.0, "share_with_under_four_bonds": 0.0}, "largest_force_left_ev_angstrom": 0.318, "quench_ps": 13.8, "structure_from_learned_potential": {"lattice_angstrom": [[11.81, 0.0, 0.0], [0.0, 11.81, 0.0], [0.0, 0.0, 38.616]], "sites_fractional": [["In", 0.9939, 0.0077, 0.3945], ["In", 0.2608, 0.2408, 0.3887], ["In", 0.0059, 0.5227, 0.3771], ["In", 0.2504, 0.7551, 0.372], ["In", 0.494, 0.9847, 0.3837], ["In", 0.7935, 0.2862, 0.3872], ["In", 0.4769, 0.4685, 0.3836], ["In", 0.791, 0.7749, 0.3814], ["P", 0.1303, 0.3691, 0.3483], ["P", 0.3779, 0.1223, 0.3464], ["P", 0.1157, 0.8892, 0.3436], ["P", 0.3818, 0.6153, 0.3434], ["P", 0.6304, 0.3713, 0.3476], ["P", 0.8814, 0.1312, 0.3485], ["P", 0.6314, 0.8738, 0.3465], ["P", 0.8772, 0.6353, 0.3398], ["In", 0.002, 0.2502, 0.3073], ["In", 0.2494, 0.0015, 0.3059], ["In", 0.0083, 0.7591, 0.3039], ["In", 0.2484, 0.4955, 0.3062], ["In", 0.5032, 0.2501, 0.3068], ["In", 0.7551, 0.008, 0.3077], ["In", 0.5038, 0.7507, 0.3062], ["In", 0.7459, 0.4995, 0.3061], ["P", 0.125, 0.125, 0.2676], ["P", 0.375, 0.375, 0.2676], ["P", 0.125, 0.625, 0.2676], ["P", 0.375, 0.875, 0.2676], ["P", 0.625, 0.125, 0.2676], ["P", 0.875, 0.375, 0.2676], ["P", 0.625, 0.625, 0.2676], ["P", 0.875, 0.875, 0.2676], ["In", 0.0, 0.0, 0.2294], ["In", 0.25, 0.25, 0.2294], ["In", 0.0, 0.5, 0.2294], ["In", 0.25, 0.75, 0.2294], ["In", 0.5, 0.0, 0.2294], ["In", 0.75, 0.25, 0.2294], ["In", 0.5, 0.5, 0.2294], ["In", 0.75, 0.75, 0.2294], ["P", 0.125, 0.375, 0.1911], ["P", 0.375, 0.125, 0.1911], ["P", 0.125, 0.875, 0.1911], ["P", 0.375, 0.625, 0.1911], ["P", 0.625, 0.375, 0.1911], ["P", 0.875, 0.125, 0.1911], ["P", 0.625, 0.875, 0.1911], ["P", 0.875, 0.625, 0.1911], ["In", 0.0, 0.25, 0.1529], ["In", 0.25, 0.0, 0.1529], ["In", 0.0, 0.75, 0.1529], ["In", 0.25, 0.5, 0.1529], ["In", 0.5, 0.25, 0.1529], ["In", 0.75, 0.0, 0.1529], ["In", 0.5, 0.75, 0.1529], ["In", 0.75, 0.5, 0.1529], ["P", 0.125, 0.125, 0.1147], ["P", 0.375, 0.375, 0.1147], ["P", 0.125, 0.625, 0.1147], ["P", 0.375, 0.875, 0.1147], ["P", 0.625, 0.125, 0.1147], ["P", 0.875, 0.375, 0.1147], ["P", 0.625, 0.625, 0.1147], ["P", 0.875, 0.875, 0.1147], ["In", 0.0097, 0.9949, 0.0763], ["In", 0.2541, 0.2474, 0.0731], ["In", 0.0059, 0.496, 0.0757], ["In", 0.2491, 0.7485, 0.0771], ["In", 0.5043, 0.9971, 0.0768], ["In", 0.7542, 0.2496, 0.0764], ["In", 0.5068, 0.49, 0.0759], ["In", 0.7547, 0.7461, 0.0781], ["P", 0.1267, 0.3809, 0.0294], ["P", 0.3937, 0.1225, 0.0338], ["P", 0.1208, 0.8617, 0.0369], ["P", 0.3714, 0.6148, 0.0406], ["P", 0.6456, 0.3836, 0.0359], ["P", 0.8922, 0.1336, 0.0378], ["P", 0.6327, 0.8698, 0.0388], ["P", 0.8834, 0.6291, 0.0408], ["In", 0.9609, 0.2949, 0.9942], ["In", 0.2867, 0.9512, 0.0065], ["In", 0.9774, 0.7369, 0.9904], ["In", 0.2329, 0.5374, 0.9942], ["In", 0.5643, 0.2262, 0.0], ["In", 0.7732, 0.9893, 0.0054], ["In", 0.5125, 0.7258, 0.0064], ["In", 0.7676, 0.5351, 0.9942], ["O", 0.4584, 0.9543, 0.5321], ["O", 0.9767, 0.1968, 0.9493], ["Ca", 0.7924, 0.1077, 0.4624], ["O", 0.1721, 0.6294, 0.6297], ["Ca", 0.6868, 0.0863, 0.6185], ["O", 0.124, 0.0928, 0.7408], ["O", 0.477, 0.5183, 0.7435], ["O", 0.9059, 0.7309, 0.6402], ["O", 0.3986, 0.1841, 0.8454], ["Ca", 0.211, 0.5005, 0.4326], ["O", 0.8412, 0.3758, 0.5682], ["Ca", 0.3199, 0.1748, 0.9552], ["Ca", 0.1753, 0.6529, 0.8631], ["O", 0.1869, 0.8336, 0.7175], ["O", 0.5129, 0.0391, 0.4346], ["Ca", 0.7087, 0.715, 0.9291], ["Ca", 0.2501, 0.1453, 0.8732], ["Ca", 0.2897, 0.0047, 0.7294], ["Ca", 0.5881, 0.9494, 0.4901], ["Ca", 0.1371, 0.5578, 0.5139], ["Ca", 0.0879, 0.055, 0.4701], ["O", 0.7329, 0.5328, 0.7273], ["Ca", 0.143, 0.7663, 0.4478], ["O", 0.6359, 0.7854, 0.7055], ["O", 0.2393, 0.8094, 0.5597], ["Ca", 0.2062, 0.2174, 0.7837], ["O", 0.8755, 0.0713, 0.5998], ["Ca", 0.5119, 0.8973, 0.5856], ["O", 0.9618, 0.4403, 0.646], ["Ca", 0.2926, 0.7337, 0.944], ["Ca", 0.1098, 0.4525, 0.6064], ["O", 0.3713, 0.1466, 0.7603], ["O", 0.7907, 0.4065, 0.8082], ["Ca", 0.0893, 0.7175, 0.7533], ["Ca", 0.8651, 0.5511, 0.547], ["O", 0.4157, 0.5974, 0.539], ["Ca", 0.8407, 0.9846, 0.7886], ["O", 0.6622, 0.5367, 0.6514], ["Ca", 0.0586, 0.31, 0.9002], ["O", 0.2395, 0.2701, 0.9154], ["Ca", 0.5473, 0.2385, 0.4562], ["Ca", 0.7576, 0.1753, 0.6889], ["O", 0.895, 0.896, 0.9774], ["O", 0.2948, 0.1945, 0.5284], ["O", 0.8741, 0.344, 0.8867], ["O", 0.0267, 0.649, 0.5554], ["O", 0.5203, 0.7566, 0.4782], ["O", 0.5388, 0.9429, 0.8352], ["O", 0.2407, 0.1595, 0.4361], ["O", 0.1972, 0.4367, 0.5545], ["Ca", 0.4956, 0.1626, 0.5441], ["O", 0.5663, 0.3584, 0.5585], ["O", 0.7586, 0.6782, 0.7856], ["Ca", 0.6904, 0.9856, 0.8688], ["O", 0.4892, 0.4178, 0.8858], ["Ca", 0.7269, 0.6927, 0.6239], ["O", 0.7968, 0.8756, 0.8345], ["Ca", 0.2825, 0.2858, 0.4768], ["Ca", 0.1457, 0.449, 0.8164], ["O", 0.9754, 0.6062, 0.7247], ["O", 0.3044, 0.5264, 0.8474], ["Ca", 0.7961, 0.4355, 0.6792], ["O", 0.5579, 0.3148, 0.7942], ["O", 0.6053, 0.8677, 0.9111], ["Ca", 0.4432, 0.1201, 0.6515], ["Ca", 0.5334, 0.4692, 0.9411], ["O", 0.6297, 0.1519, 0.5008], ["O", 0.1247, 0.257, 0.8457], ["Ca", 0.7279, 0.2452, 0.7762], ["O", 0.2989, 0.393, 0.7857], ["O", 0.0925, 0.5039, 0.8943], ["Ca", 0.3128, 0.9797, 0.4394], ["O", 0.4078, 0.8455, 0.9793], ["Ca", 0.5047, 0.1036, 0.801], ["Ca", 0.2467, 0.8388, 0.6596], ["O", 0.8689, 0.8954, 0.411], ["Ca", 0.5454, 0.7354, 0.4236], ["Ca", 0.8087, 0.7082, 0.7306], ["O", 0.4108, 0.0578, 0.9163], ["O", 0.0077, 0.7293, 0.4823], ["O", 0.1237, 0.3957, 0.4748], ["O", 0.0666, 0.0179, 0.5405], ["O", 0.6677, 0.0993, 0.9764], ["O", 0.5413, 0.5451, 0.4266], ["Ca", 0.3829, 0.4036, 0.5444], ["Ca", 0.7412, 0.313, 0.5226], ["O", 0.5071, 0.0856, 0.5987], ["Ca", 0.7937, 0.2327, 0.9278], ["O", 0.7358, 0.6953, 0.4258], ["Ca", 0.5797, 0.5965, 0.7004], ["Ca", 0.9618, 0.3129, 0.4568], ["O", 0.0411, 0.3517, 0.7781], ["O", 0.6047, 0.0676, 0.6751], ["Ca", 0.9058, 0.7376, 0.8119], ["Ca", 0.0284, 0.9475, 0.7162], ["O", 0.4422, 0.3732, 0.4877], ["Ca", 0.3637, 0.7753, 0.5114], ["Ca", 0.9082, 0.2817, 0.613], ["Ca", 0.6027, 0.5515, 0.5344], ["O", 0.0799, 0.9167, 0.6374], ["O", 0.6744, 0.8881, 0.621], ["O", 0.8965, 0.424, 0.4088], ["Ca", 0.3198, 0.6706, 0.5903], ["O", 0.2075, 0.0235, 0.9649], ["Ca", 0.7056, 0.3978, 0.8618], ["Ca", 0.503, 0.216, 0.8957], ["Ca", 0.0572, 0.7501, 0.6037], ["O", 0.6153, 0.6214, 0.9754], ["O", 0.35, 0.3783, 0.4107], ["O", 0.8575, 0.0111, 0.6953], ["O", 0.8227, 0.3011, 0.7257], ["Ca", 0.4185, 0.3624, 0.8314], ["O", 0.2281, 0.9073, 0.4874], ["O", 0.137, 0.6739, 0.9744], ["O", 0.7111, 0.6008, 0.575], ["Ca", 0.1155, 0.2682, 0.5427], ["Ca", 0.2817, 0.4461, 0.903], ["Ca", 0.847, 0.7997, 0.4634], ["Ca", 0.5323, 0.8737, 0.6633], ["O", 0.4947, 0.2837, 0.9548], ["Ca", 0.0169, 0.6044, 0.6685], ["Ca", 0.2693, 0.9994, 0.5375], ["O", 0.7233, 0.2809, 0.4362], ["Ca", 0.6784, 0.4202, 0.6035], ["Ca", 0.3684, 0.5779, 0.7849], ["O", 0.3283, 0.746, 0.8885], ["O", 0.8643, 0.6454, 0.9578], ["O", 0.2637, 0.6279, 0.4714], ["Ca", 0.8764, 0.9188, 0.6425], ["O", 0.671, 0.0529, 0.7684], ["O", 0.9427, 0.8415, 0.7609], ["O", 0.1234, 0.9421, 0.4248], ["Ca", 0.4391, 0.5596, 0.4763], ["Ca", 0.5347, 0.9754, 0.9517], ["O", 0.8897, 0.1571, 0.7922], ["Ca", 0.8974, 0.5103, 0.916], ["O", 0.9044, 0.2038, 0.5026], ["Ca", 0.464, 0.6091, 0.8678], ["Ca", 0.0789, 0.8202, 0.5275], ["Ca", 0.0679, 0.0616, 0.6005], ["O", 0.7898, 0.9474, 0.4952], ["Ca", 0.8777, 0.0533, 0.5387], ["Ca", 0.9383, 0.2896, 0.8268], ["O", 0.9615, 0.1353, 0.4328], ["Ca", 0.0284, 0.0317, 0.9716], ["O", 0.3442, 0.5447, 0.9513], ["O", 0.3801, 0.8461, 0.4005], ["O", 0.4161, 0.789, 0.625], ["O", 0.7025, 0.5497, 0.9018], ["Ca", 0.6302, 0.7938, 0.8095], ["Ca", 0.7307, 0.5066, 0.4414], ["Ca", 0.6831, 0.9632, 0.7185], ["O", 0.7391, 0.2718, 0.6412], ["O", 0.6807, 0.1744, 0.8859], ["O", 0.8394, 0.393, 0.9683], ["O", 0.0916, 0.2492, 0.5983], ["Ca", 0.644, 0.5211, 0.7804], ["O", 0.132, 0.6351, 0.3996], ["O", 0.7482, 0.4917, 0.4986], ["Ca", 0.4375, 0.9038, 0.8804], ["O", 0.0938, 0.6477, 0.8101], ["Ca", 0.4361, 0.332, 0.7508], ["Ca", 0.894, 0.4663, 0.7579], ["O", 0.3637, 0.9797, 0.6764], ["O", 0.5196, 0.6338, 0.8154], ["Ca", 0.9797, 0.2128, 0.7442]]}, "structure_after_r2scan": {"lattice_angstrom": [[11.81, 0.0, 0.0], [0.0, 11.81, 0.0], [0.0, 0.0, 38.616]], "sites_fractional": [["In", 0.9755, 0.008, 0.3969], ["In", 0.2622, 0.2454, 0.3853], ["In", 0.9948, 0.5152, 0.3784], ["In", 0.2375, 0.7489, 0.3732], ["In", 0.478, 0.9747, 0.3844], ["In", 0.7761, 0.286, 0.3872], ["In", 0.4693, 0.4764, 0.3821], ["In", 0.7759, 0.7693, 0.3816], ["P", 0.1224, 0.3675, 0.3475], ["P", 0.3765, 0.1187, 0.3449], ["P", 0.1088, 0.8885, 0.3446], ["P", 0.3731, 0.6194, 0.3421], ["P", 0.6231, 0.3759, 0.3467], ["P", 0.8735, 0.1311, 0.3495], ["P", 0.6226, 0.8731, 0.3462], ["P", 0.8729, 0.634, 0.3404], ["In", 0.997, 0.2461, 0.3075], ["In", 0.2451, 0.9964, 0.3063], ["In", 0.0062, 0.7567, 0.3046], ["In", 0.2439, 0.4928, 0.3063], ["In", 0.5018, 0.2482, 0.3068], ["In", 0.7512, 0.0051, 0.3085], ["In", 0.5006, 0.7492, 0.306], ["In", 0.7451, 0.4989, 0.3061], ["P", 0.125, 0.125, 0.2676], ["P", 0.375, 0.375, 0.2676], ["P", 0.125, 0.625, 0.2676], ["P", 0.375, 0.875, 0.2676], ["P", 0.625, 0.125, 0.2676], ["P", 0.875, 0.375, 0.2676], ["P", 0.625, 0.625, 0.2676], ["P", 0.875, 0.875, 0.2676], ["In", 0.0, 0.0, 0.2294], ["In", 0.25, 0.25, 0.2294], ["In", 0.0, 0.5, 0.2294], ["In", 0.25, 0.75, 0.2294], ["In", 0.5, 0.0, 0.2294], ["In", 0.75, 0.25, 0.2294], ["In", 0.5, 0.5, 0.2294], ["In", 0.75, 0.75, 0.2294], ["P", 0.125, 0.375, 0.1911], ["P", 0.375, 0.125, 0.1911], ["P", 0.125, 0.875, 0.1911], ["P", 0.375, 0.625, 0.1911], ["P", 0.625, 0.375, 0.1911], ["P", 0.875, 0.125, 0.1911], ["P", 0.625, 0.875, 0.1911], ["P", 0.875, 0.625, 0.1911], ["In", 0.0, 0.25, 0.1529], ["In", 0.25, 0.0, 0.1529], ["In", 0.0, 0.75, 0.1529], ["In", 0.25, 0.5, 0.1529], ["In", 0.5, 0.25, 0.1529], ["In", 0.75, 0.0, 0.1529], ["In", 0.5, 0.75, 0.1529], ["In", 0.75, 0.5, 0.1529], ["P", 0.125, 0.125, 0.1147], ["P", 0.375, 0.375, 0.1147], ["P", 0.125, 0.625, 0.1147], ["P", 0.375, 0.875, 0.1147], ["P", 0.625, 0.125, 0.1147], ["P", 0.875, 0.375, 0.1147], ["P", 0.625, 0.625, 0.1147], ["P", 0.875, 0.875, 0.1147], ["In", 0.0076, 0.9966, 0.0761], ["In", 0.2518, 0.2481, 0.0729], ["In", 0.0039, 0.4969, 0.0753], ["In", 0.2467, 0.7503, 0.0771], ["In", 0.5023, 0.9984, 0.0768], ["In", 0.7501, 0.2528, 0.0762], ["In", 0.5041, 0.4916, 0.0757], ["In", 0.7528, 0.7476, 0.0778], ["P", 0.1195, 0.3781, 0.0289], ["P", 0.3878, 0.1202, 0.0341], ["P", 0.1127, 0.8576, 0.0372], ["P", 0.3641, 0.613, 0.0407], ["P", 0.6398, 0.3839, 0.0351], ["P", 0.8855, 0.1335, 0.038], ["P", 0.6269, 0.8684, 0.0387], ["P", 0.8769, 0.6269, 0.0403], ["In", 0.9496, 0.2931, 0.9937], ["In", 0.2767, 0.9505, 0.0066], ["In", 0.9647, 0.7352, 0.9894], ["In", 0.2228, 0.5376, 0.9944], ["In", 0.5537, 0.2258, 0.9997], ["In", 0.7646, 0.9911, 0.0052], ["In", 0.5023, 0.7262, 0.0064], ["In", 0.7564, 0.5362, 0.9934], ["O", 0.4315, 0.9419, 0.5327], ["O", 0.9605, 0.194, 0.9491], ["Ca", 0.7607, 0.1114, 0.4632], ["O", 0.1344, 0.6161, 0.6313], ["Ca", 0.6476, 0.0789, 0.6191], ["O", 0.0872, 0.0872, 0.7413], ["O", 0.443, 0.5045, 0.7435], ["O", 0.8633, 0.7152, 0.6468], ["O", 0.3744, 0.1736, 0.8468], ["Ca", 0.1983, 0.4899, 0.4343], ["O", 0.7967, 0.3663, 0.5693], ["Ca", 0.3055, 0.1748, 0.9558], ["Ca", 0.1494, 0.6478, 0.8634], ["O", 0.1482, 0.8307, 0.7168], ["O", 0.5004, 0.0202, 0.4356], ["Ca", 0.6899, 0.7102, 0.9285], ["Ca", 0.2256, 0.1393, 0.8744], ["Ca", 0.2507, 0.0003, 0.7285], ["Ca", 0.5642, 0.9476, 0.492], ["Ca", 0.125, 0.5435, 0.5173], ["Ca", 0.0352, 0.0072, 0.477], ["O", 0.7004, 0.5249, 0.7264], ["Ca", 0.1255, 0.7601, 0.449], ["O", 0.601, 0.7745, 0.7045], ["O", 0.218, 0.7912, 0.5572], ["Ca", 0.171, 0.2082, 0.7847], ["O", 0.8368, 0.0623, 0.6003], ["Ca", 0.4726, 0.8857, 0.5875], ["O", 0.9264, 0.4307, 0.6463], ["Ca", 0.279, 0.7333, 0.9445], ["Ca", 0.0781, 0.4399, 0.6081], ["O", 0.3346, 0.1347, 0.7613], ["O", 0.7567, 0.3952, 0.8091], ["Ca", 0.0604, 0.7129, 0.7546], ["Ca", 0.8315, 0.5355, 0.5487], ["O", 0.3982, 0.589, 0.5387], ["Ca", 0.8081, 0.9742, 0.7898], ["O", 0.6165, 0.5225, 0.6512], ["Ca", 0.0377, 0.3039, 0.9006], ["O", 0.2214, 0.2673, 0.9156], ["Ca", 0.5106, 0.2261, 0.454], ["Ca", 0.7218, 0.1651, 0.6898], ["O", 0.8862, 0.896, 0.9777], ["O", 0.2642, 0.1747, 0.5301], ["O", 0.8525, 0.3384, 0.8873], ["O", 0.9976, 0.6289, 0.5559], ["O", 0.5163, 0.7417, 0.4843], ["O", 0.5115, 0.9321, 0.8358], ["O", 0.2587, 0.1645, 0.4319], ["O", 0.181, 0.4246, 0.5578], ["Ca", 0.4602, 0.147, 0.5459], ["O", 0.5318, 0.3218, 0.5619], ["O", 0.7287, 0.6662, 0.7855], ["Ca", 0.6642, 0.9782, 0.8686], ["O", 0.4666, 0.4134, 0.8851], ["Ca", 0.6845, 0.6832, 0.6276], ["O", 0.7686, 0.8624, 0.8359], ["Ca", 0.2495, 0.2655, 0.4797], ["Ca", 0.1155, 0.4414, 0.8174], ["O", 0.9468, 0.5971, 0.728], ["O", 0.277, 0.5201, 0.8471], ["Ca", 0.7555, 0.424, 0.6788], ["O", 0.5229, 0.3011, 0.7928], ["O", 0.5843, 0.8628, 0.9118], ["Ca", 0.4071, 0.1165, 0.6528], ["Ca", 0.5187, 0.4681, 0.94], ["O", 0.5935, 0.1455, 0.4996], ["O", 0.0973, 0.2463, 0.8465], ["Ca", 0.6945, 0.2345, 0.7775], ["O", 0.2667, 0.3814, 0.7864], ["O", 0.0702, 0.4973, 0.8944], ["Ca", 0.2868, 0.9798, 0.4397], ["O", 0.3967, 0.8445, 0.9793], ["Ca", 0.4713, 0.0916, 0.8009], ["Ca", 0.2071, 0.8317, 0.6591], ["O", 0.8504, 0.892, 0.4112], ["Ca", 0.5283, 0.7341, 0.4281], ["Ca", 0.7775, 0.6981, 0.73], ["O", 0.3943, 0.0549, 0.9181], ["O", 0.9831, 0.7534, 0.4824], ["O", 0.1024, 0.3896, 0.4765], ["O", 0.0313, 0.0041, 0.5402], ["O", 0.6596, 0.1003, 0.9757], ["O", 0.5223, 0.5454, 0.4277], ["Ca", 0.3701, 0.3993, 0.5453], ["Ca", 0.6905, 0.3132, 0.5236], ["O", 0.4658, 0.0703, 0.6008], ["Ca", 0.7737, 0.226, 0.9286], ["O", 0.7158, 0.6897, 0.4253], ["Ca", 0.5426, 0.5864, 0.7008], ["Ca", 0.9413, 0.3029, 0.4594], ["O", 0.0071, 0.3438, 0.7799], ["O", 0.5678, 0.0582, 0.6761], ["Ca", 0.8761, 0.7259, 0.812], ["Ca", 0.9897, 0.9407, 0.7184], ["O", 0.4064, 0.3572, 0.4868], ["Ca", 0.34, 0.7646, 0.5112], ["Ca", 0.8691, 0.2725, 0.6133], ["Ca", 0.5861, 0.6172, 0.5299], ["O", 0.0386, 0.8964, 0.6331], ["O", 0.636, 0.878, 0.6218], ["O", 0.8825, 0.4174, 0.4097], ["Ca", 0.2846, 0.6574, 0.5922], ["O", 0.1951, 0.0238, 0.9658], ["Ca", 0.6813, 0.3923, 0.8635], ["Ca", 0.482, 0.2113, 0.8958], ["Ca", 0.0051, 0.7248, 0.6075], ["O", 0.602, 0.6201, 0.9754], ["O", 0.3399, 0.3884, 0.4061], ["O", 0.8205, 0.0001, 0.6956], ["O", 0.7864, 0.2915, 0.7266], ["Ca", 0.3901, 0.352, 0.8314], ["O", 0.2068, 0.8999, 0.4872], ["O", 0.1246, 0.6718, 0.9744], ["O", 0.6839, 0.6039, 0.576], ["Ca", 0.0961, 0.2578, 0.5456], ["Ca", 0.261, 0.4439, 0.9036], ["Ca", 0.8175, 0.7998, 0.4636], ["Ca", 0.4917, 0.8677, 0.6643], ["O", 0.4818, 0.2819, 0.9547], ["Ca", 0.9849, 0.5875, 0.6723], ["Ca", 0.2409, 0.9836, 0.5383], ["O", 0.693, 0.2789, 0.4344], ["Ca", 0.6372, 0.4123, 0.6025], ["Ca", 0.3373, 0.5659, 0.785], ["O", 0.3039, 0.7416, 0.8884], ["O", 0.8498, 0.6468, 0.9567], ["O", 0.2462, 0.6202, 0.473], ["Ca", 0.8361, 0.9065, 0.6436], ["O", 0.6384, 0.0403, 0.7695], ["O", 0.9106, 0.8334, 0.762], ["O", 0.1046, 0.9379, 0.4254], ["Ca", 0.4211, 0.5404, 0.4773], ["Ca", 0.5223, 0.9754, 0.9524], ["O", 0.8578, 0.1467, 0.7934], ["Ca", 0.8789, 0.5047, 0.9162], ["O", 0.8636, 0.2058, 0.5041], ["Ca", 0.4346, 0.6039, 0.8667], ["Ca", 0.0476, 0.8035, 0.5327], ["Ca", 0.0283, 0.0493, 0.6006], ["O", 0.7653, 0.9489, 0.4949], ["Ca", 0.8415, 0.0552, 0.5398], ["Ca", 0.9076, 0.2793, 0.8281], ["O", 0.9411, 0.1249, 0.4376], ["Ca", 0.0166, 0.032, 0.9722], ["O", 0.3301, 0.5441, 0.9508], ["O", 0.3644, 0.839, 0.4026], ["O", 0.3764, 0.7774, 0.6266], ["O", 0.6816, 0.5388, 0.9049], ["Ca", 0.6015, 0.7826, 0.8098], ["Ca", 0.7074, 0.5007, 0.4422], ["Ca", 0.6471, 0.9518, 0.7192], ["O", 0.7021, 0.2634, 0.6422], ["O", 0.6597, 0.1669, 0.8868], ["O", 0.8306, 0.3934, 0.9683], ["O", 0.0533, 0.2385, 0.599], ["Ca", 0.6115, 0.5102, 0.7798], ["O", 0.1217, 0.6277, 0.4007], ["O", 0.7071, 0.4983, 0.4999], ["Ca", 0.4138, 0.9005, 0.882], ["O", 0.0645, 0.641, 0.8114], ["Ca", 0.4003, 0.3188, 0.7504], ["Ca", 0.8601, 0.4584, 0.7589], ["O", 0.3224, 0.976, 0.6754], ["O", 0.4907, 0.6237, 0.8144], ["Ca", 0.9446, 0.2067, 0.7454]]}, "definitions": "The barrier for holes is the channel's valence edge less the insulator's, and that for electrons is the insulator's conduction edge less the channel's. By our own rule, the glass's valence edge passes over one filled level for every 20 anions, which in oxides usually puts it 0.2 to 0.7 eV under the highest, and with nitrogen can put it further. Its conduction edge passes over up to as many empty levels that are spread over fewer than ten atoms.", "run_times": ["r²SCAN and HSE06 on the channel's crystal in our DFT code (8 atoms): 28 s on 16 vCPUs (AMD EPYC).", "melt, quench and vibrations of the glass with PET-MAD, 6 runs (112 atoms): 1,870 to 2,284 s each on 4 vCPUs (AMD EPYC).", "r²SCAN relaxation of the glass in our DFT code, 6 runs (112 atoms): 133 to 741 s each on 16 vCPUs (AMD EPYC).", "levels of the glass in our DFT code, once with HSE06 and twice with dielectric-dependent PBE0, 6 runs (112 atoms): 326 to 710 s each on 16 vCPUs (AMD EPYC, Intel Xeon).", "melt and quench of the insulator on the channel with PET-MAD, 10 runs (254 atoms): 542 to 1,240 s each on 16 vCPUs (AMD EPYC, Intel Xeon).", "r²SCAN relaxation of the stack in our DFT code, 10 runs (254 atoms): 349 to 692 s each on 16 vCPUs (AMD EPYC, Intel Xeon)."]}